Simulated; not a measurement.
{"formula": "La2Bi7O14", "space_group": "P1", "property": "effective masses", "method": {"name": "r²SCAN without spin–orbit coupling or phonons, as the bare bands' conductivity masses, averaged over each edge's carriers at 300 K", "program": "The DFT code and BoltzTraP2 26.3.1"}, "notes": ["A carrier's mass is the harmonic mean over directions.", "The distance to the next band is the least at one k-point, among the states within 0.1 eV of the edge.", "Spin–orbit coupling on its heavy atoms can change the masses markedly.", "The moments are held in their order, which a real crystal may have lost at 300 K. Another order, even of nearly the same energy, can halve or double a heavy mass.", "Values are capped at 50 mₑ. A heavier mass is only rough, and the interpolation's noise can make it far too light.", "The remaining notes are on the crystal's structure and ground state.", "The ground state's band edges weren't searched for again with spin–orbit coupling, so its gap with that may be too wide. The ground state's two gaps alone don't show whether spin–orbit coupling has inverted the bands.", "r²SCAN can choose the wrong magnetic order, or give one to a crystal that really has none."], "caution": "Some of these results are doubtful; see the notes after them.", "values": {"electron_mass_mₑ": 5.0, "electron_masses_by_direction_mₑ": {"along b": 2.3, "at 9° from the normal to the bc plane": 6.8, "normal to the ab plane": "over 50"}, "electron_mass_within_layers_mₑ": 3.4, "electron_density_of_states_mass_mₑ": 6.3, "effective_density_of_conduction_states_at_300_K_per_cm3": 4e+20, "distance_to_the_next_conduction_band_of_its_spin_eV": 2.31, "hole_mass_mₑ": 5.0, "hole_masses_by_direction_mₑ": {"at 17° from the normal to the ac plane": 2.4, "at 10° from a": 6.0, "at 2° from the normal to the ab plane": 40}, "hole_mass_within_layers_mₑ": 3.5, "hole_density_of_states_mass_mₑ": 5.6, "effective_density_of_valence_states_at_300_K_per_cm3": 3.3e+20, "distance_to_the_next_valence_band_of_its_spin_eV": 0.24}, "structure": {"cell": {"a": 6.978, "b": 7.12, "c": 10.106, "alpha": 71.83, "beta": 73.36, "gamma": 61.5}, "sites": [["La", "1a", 0, 0, 0], ["La", "1a", 0.3181, 0.3426, 0.0216], ["Bi", "1a", 0.1513, 0.7918, 0.6845], ["Bi", "1a", 0.3056, 0.5228, 0.3387], ["Bi", "1a", 0.4374, 0.0826, 0.7006], ["Bi", "1a", 0.5931, 0.8705, 0.352], ["Bi", "1a", 0.6351, 0.7023, 0.0405], ["Bi", "1a", 0.7269, 0.3727, 0.6939], ["Bi", "1a", 0.9346, 0.2378, 0.3361], ["O", "1a", 0.0131, 0.2118, 0.1278], ["O", "1a", 0.076, 0.694, 0.9095], ["O", "1a", 0.0911, 0.1083, 0.7369], ["O", "1a", 0.1031, 0.4396, 0.2558], ["O", "1a", 0.2622, 0.9426, 0.3945], ["O", "1a", 0.3323, 0.6574, 0.1166], ["O", "1a", 0.3818, 0.4074, 0.7266], ["O", "1a", 0.3832, 0.0126, 0.9217], ["O", "1a", 0.5456, 0.1983, 0.3532], ["O", "1a", 0.4939, 0.7645, 0.6762], ["O", "1a", 0.6282, 0.9641, 0.1232], ["O", "1a", 0.6269, 0.5683, 0.275], ["O", "1a", 0.6836, 0.3322, 0.9094], ["O", "1a", 0.7664, 0.0394, 0.6925]], "relaxed_in": "r²SCAN", "starting_structure": "a calculated one from the Alexandria database"}, "ground_state": {"method": "r²SCAN", "program": "dft", "energy_above_hull_meV_per_atom": 66, "magnetic_order": "antiferromagnetic"}, "notes_on_the_results": {"notes": ["Electrons: 2.26 mₑ along b, 6.78 at 9° from the normal to the bc plane and 280 normal to the ab plane, with a harmonic mean of 5.05. Within the layers the mass runs from 2.26 mₑ along b to 6.78 at 10° from the normal to the bc plane, with a harmonic mean of 3.39. Their density-of-states mass, with all bands and valleys, is 6.33 mₑ. At the edge's own wavevector, the next band of its spin lies 2.32 eV higher. Among the states within 0.1 eV of the edge, that vertical distance falls to about 2.31 eV.", "The gap of these bands, 0.48 eV, is well under HSE06's, 1.13, so their edges may be other states than the real ones, or have other shapes.", "The magnetic cell is twice as large as the crystal's primitive cell. That folds the bands, so the next band can be the same one, brought from another wavevector.", "The remaining notes are on the crystal's structure and ground state.", "The crystal's relaxation moved far from the starting structure.", "Learned potentials relaxed some other structures of this formula and put them higher, and DFT didn't calculate them, so one may still be lower.", "In r²SCAN, a gap as narrow as this crystal's is often half the real one, or less."], "on_the_method": {"known_error": "We have no test on magnets or on bands as narrow as its electrons' and holes', whose masses depend strongly on the functional, and whose real carriers often hop as small polarons."}}, "run_times": {"this_property": ["r²SCAN single point with band energies, 9 runs (46 atoms, 54 k-points, spin-polarised): from 2.4 min (bands at 2 k-points) to 17 min (bands at 200 k-points) on 16 vCPUs (AMD EPYC), summing to 96 min.", "BoltzTraP2, band interpolation and Boltzmann transport (46 atoms, 10 bands, 482 irreducible k-points): 7 s on 4 vCPUs (AMD EPYC).", "Together these used 26 vCPU-hours."]}}